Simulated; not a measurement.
{"material": "amorphous Al₇₃Hf₂₇ oxynitride with 17% N", "nominal_atomic_percent": {"Al": 29.12, "Hf": 10.77, "N": 10.22, "O": 49.89}, "how_its_cells_were_made": "The learned potential PET-MAD-S 1.6 cooled 6 melts of about 98 atoms (starting temperature 3900 to 4400 K) at 86 to 97 K/ps, with its pressure corrected to DFT's, to 45% of their starting temperature, and then to 300 K in a few ps. VASP, in r²SCAN+rVV10 without spin, then relaxed each glass's atoms and volume at 0 K. Springs kept the hot anions from pairing. So fast a quench leaves more disorder than a real glass has, and the composition may really crystallise or unmix.", "cell": "Number 4 of 6. One cell's values scatter about the glass's.", "atoms_in_the_cell": {"Al": 28, "Hf": 10, "N": 10, "O": 47}, "structure": {"method": "A learned potential's quench, last relaxed in r²SCAN+rVV10 by our DFT code.", "cubic_cell_side_angstrom": 10.231, "positions_angstrom": {"Al": [[9.19, 3.04, 1.36], [4.4, 8.43, 7.4], [9.31, 9.25, 8.44], [6.14, 3.94, 0.78], [5.28, 5.78, 3.18], [10.15, 7.01, 7.41], [2.19, 6.04, 2.21], [0.18, 7.68, 4.52], [1.65, 5.03, 5.24], [9.29, 5.79, 9.83], [2.57, 2.42, 6.92], [3.81, 8.62, 1.41], [7.96, 9.6, 1.27], [4.15, 2.83, 4.43], [10.06, 3.82, 7.4], [0.87, 0.91, 0.48], [7.39, 4.77, 7.99], [6.7, 4.23, 5.36], [1.61, 3.36, 2.41], [2.37, 6.89, 9.39], [5.22, 9.9, 9.89], [4.07, 1.72, 1.83], [0.74, 10.11, 6.11], [7.05, 2.0, 3.08], [6.38, 6.93, 0.36], [9.36, 3.6, 4.24], [2.35, 9.71, 8.27], [4.84, 1.36, 7.5]], "Hf": [[4.25, 5.41, 7.0], [7.15, 7.45, 5.99], [7.93, 1.25, 6.19], [8.13, 6.8, 2.81], [2.8, 3.57, 9.73], [2.91, 7.94, 4.38], [9.98, 0.37, 3.4], [0.47, 8.26, 1.06], [7.81, 1.89, 9.27], [5.06, 0.06, 4.59]], "N": [[4.27, 1.55, 5.77], [1.22, 9.19, 4.64], [2.44, 7.48, 0.88], [7.66, 2.78, 4.71], [10.18, 2.59, 2.85], [5.31, 1.59, 3.21], [6.14, 5.57, 1.58], [4.32, 10.03, 8.32], [5.47, 7.0, 7.17], [9.69, 0.88, 5.36]], "O": [[1.65, 4.79, 3.51], [3.24, 5.42, 8.82], [0.55, 6.94, 9.21], [1.33, 9.86, 9.65], [1.91, 0.78, 7.09], [3.79, 2.6, 8.24], [2.91, 3.77, 5.8], [1.99, 2.2, 0.74], [4.06, 0.16, 0.93], [8.86, 0.62, 8.01], [7.64, 5.5, 6.22], [1.07, 10.14, 1.91], [9.11, 9.07, 10.17], [6.76, 3.67, 9.37], [1.37, 3.29, 8.1], [9.46, 6.59, 1.19], [5.23, 4.35, 4.3], [8.53, 7.93, 7.47], [6.78, 9.82, 5.53], [6.52, 1.41, 7.78], [8.7, 7.62, 4.62], [7.08, 8.09, 1.51], [9.45, 1.54, 0.33], [2.07, 4.66, 1.09], [9.47, 5.37, 7.99], [7.4, 2.91, 1.58], [7.49, 6.16, 9.37], [6.83, 0.31, 0.08], [3.0, 2.5, 3.09], [9.46, 4.12, 0.06], [4.05, 9.07, 3.14], [6.35, 6.85, 4.12], [9.29, 8.77, 2.52], [8.71, 5.03, 3.46], [4.0, 8.91, 5.73], [0.62, 6.52, 5.84], [8.03, 0.58, 2.66], [0.21, 3.92, 5.66], [1.14, 7.22, 3.09], [5.81, 4.16, 6.94], [3.72, 6.5, 3.01], [8.46, 3.1, 7.55], [0.52, 8.88, 7.41], [2.83, 7.96, 8.09], [3.07, 6.24, 5.59], [5.04, 8.14, 0.09], [4.54, 3.08, 0.71]]}}, "density": {"method": "The volume that VASP's r²SCAN+rVV10 gave after the learned potential's quench.", "known_error": "It was 4% from the measured density (root mean square) in 45 oxide glasses and dense films.", "g_per_cm3": 5.32}, "thermal_conductivity": {"method": "Calculated by the harmonic theory of Allen and Feldman, in r²SCAN+rVV10 without spin, by our plane-wave PAW DFT code. That relaxed the cell's atoms again at its volume, to 0.003 eV/Å, and found its force constants by perturbation theory, at 500 eV and Γ. They were interpolated to 4×4×4 wavevectors, with the long-ranged forces of the Born charges. A mode's diffusivity sums its couplings to the others by the heat flux, and we gave that sum's delta function a Gaussian's standard deviation of 1.5 meV, which is four spacings of the lower half of the modes. The modes have Bose–Einstein statistics, and the structure is frozen at every temperature. Anharmonicity, the long free paths of sound waves, any electrons' heat and a film's interfaces are left out.", "known_error": "It usually reads low, and it failed its check on films. For about 55 bulk oxide glasses at room temperature, it gave a median 0.8 of the measured value, and 0.65 to 1.1 for eight in ten. About a quarter of those were measured as diffusivities, which we multiplied by our own heat capacities. For 19 oxide and nitride films the median was 0.8 too, but that range was 0.5 to 1.6, and it predicted the changes between one laboratory's films no better than assuming none. In–Zn and In–Ga–Zn oxides read 0.45 to 0.75, and no oxide of Hf or Zr could be checked. Other temperatures are nearly unchecked, and the cold values can be much lower still, as Si₃N₄'s was at 100 K.", "at_300_k_w_per_m_k": 1.03, "along_x_y_and_z_at_300_k_w_per_m_k": [0.976, 1.05, 1.07], "by_temperature_w_per_m_k": {"100 K": 0.394, "150 K": 0.62, "200 K": 0.799, "250 K": 0.934, "300 K": 1.03, "400 K": 1.16, "500 K": 1.24, "600 K": 1.29}}, "dielectric_response": {"method": "Perturbation theory in r²SCAN+rVV10 by our DFT code, on a shifted 2×2×2 mesh, with the ions' part from the harmonic modes at Γ. One soft mode can dominate that part in a cell.", "known_error": "These weren't themselves checked against measurements. In 356 oxide cells both constants were a median 2% above those of a method in VASP, whose static constant erred by about 25% against measured oxides. That one was 1.6 to 1.8 times too high for five of nine films with much La or Zr, and only 0.4 to 0.6 of the four highest measured constants, those of Nb₂O₅, SrTa₂O₆, LaLuO₃ and a bismuth borate.", "electronic_dielectric_constant": 3.63, "static_dielectric_constant": 12.4, "mean_born_charges_e": {"Al": 2.81, "Hf": 4.58, "N": -2.45, "O": -2.13}}, "run_times": ["r²SCAN+rVV10 relaxation, perturbation theory with a field and Allen–Feldman sums in our DFT code (95 atoms): 395 s on 16 vCPUs (AMD EPYC)."]}